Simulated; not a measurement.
{"material": "amorphous Si₂N₂O", "defect": "interstitial K", "method": "These results are calculated by density functional theory, in the hybrid HSE06 unless a key names another functional. The film is modelled by 6 periodic cells, with no surface, which were chosen from 32 for a low energy, a wide gap and few dangling bonds. First the learned potential PET-MAD-S 1.6 quenched 1 from the melt at about 60 K/ps, with springs to keep hot anions from pairing; learned NEP potentials quenched 5 from the melt at about 4 K/ps and a chosen density, with springs against gas molecules, and the learned PET-MAD-S 1.6 annealed those. r²SCAN then aged each by keeping whichever of over 100 local disturbances lowered it, and r²SCAN+rVV10 relaxed it to zero stress. Plain r²SCAN then relaxed its atoms once more. Each site is a random hollow of a cell. The film only relaxes about the defect, and isn't melted or annealed with it, so an impurity that was there during growth may be bonded otherwise. The search can move the defect by a bond or more, and to another place at each charge. Our plane-wave PAW DFT code relaxed each charge at fixed volume and spin, first in r²SCAN (500 eV) from distorted starts and from the neighbouring charges' structures, and then in HSE06 (450 eV) from the best of those, at the k-point (¼, ¼, ¼), with Γ too for the band edges. Spin–orbit coupling and zero-point motion are left out. Charged cells have Kumagai and Oba's correction, and vertical levels that of Gake et al., both in our own code, with the film's dielectric constants from perturbation theory in r²SCAN, at Γ in one to three of its cells.", "known_error": "In our tests, mostly on vacancies, H and main-group guests in oxides and nitrides, a site's thermodynamic level in HSE06 moved by 0.05 eV in VASP at the same structures (root mean square), by 0.2 in a cell four times as large, and by 0.2 with 60% more starts, which moved a mean of six sites by 0.1. Most hardly moved, and a few by 1 eV or more. Those starts moved HSE06's vertical levels by 0.4 eV, and formation energies in both HSE06 and r²SCAN by 0.2, apart from two sites in Si₃N₄. Where we compared them, HSE06's gaps of such cells lay from about 1.5 eV under measured ones (SiO₂ and AlN) to about 1 over (Nb₂O₅), so whether a level near an edge is in a real film's gap isn't settled.", "check_against_measurements": "We found no measured level of an identified defect in an amorphous nitride. In HSE06, eleven vertical levels in amorphous oxides were 0.9 eV from measured absorption, photoemission and detrapping energies (root mean square), which misses our bar of 0.6, though an absorption also has the attraction that these leave out. The error in a change was 1.2 eV, against 2.1 for predicting none. HSE06's thermodynamic levels in two silicate glasses failed against redox potentials in melts: under 80% of pairs were in order, and changes were worse than predicting none. A melt compensates each charge and these cells don't, and the errors follow the defect's charge, by about 1 eV for each unit.", "definitions": "A level is the Fermi level at which two relaxed charges are equal in energy, whatever barrier lies between them. A vertical level keeps the atoms of its first charge, and has no attraction between electron and hole. Each method's edges are its own highest filled and lowest empty levels of the same cell with nothing added. They can be tail states, and they and the film's own traps can lie on the miscoordinated atoms that a fast quench leaves. U is the level at which a charge gains an electron less that at which it loses one. It is given only at sites where every carrier is on or beside the defect, and the spin on the K changes in both steps with no bond between anions made or broken, so its mean needn't be the difference of the mean levels. A carrier counts as spread if under about half of it lies in a sphere of 15 atoms' volume. So small a cell can't hold a shallow, hydrogen-like state. A state with no unpaired electron is spin-restricted. Each method has its own state of each charge, which is the lowest that it found, except that one with a spread carrier has to be 0.7 eV lower to count, and one with a carrier trapped elsewhere 0.5 eV. Charges that weren't tried can be lower, as the film itself can trap further carriers. A bond is any contact within 0.45 Å of the covalent radii's sum that no third atom bridges at over 80°. Formation energies have the Fermi level at the method's own valence edge, and exchange atoms with bcc K. They leave out what the glass itself gained, where undoing the defect shows a gain. If the K held all the change, its formal valence would be the charge. An atom's spin or share is that in its Voronoi cell.", "charges_tried": ["+1", "0"], "site": "4 of 6", "place_angstrom": [1.72, 1.14, 3.1], "the_host_cells_atoms_by_number_of_bonds_in_r2scan": {"N": {"2": 1, "3": 42, "4": 1}, "O": {"2": 21, "3": 1}, "Si": {"4": 43, "5": 1}}, "structure_before_relaxing_made_from_the_r2scan_host": {"lattice_angstrom": [[10.914, -0.054, 0.13], [-0.053, 10.966, 0.241], [0.13, 0.241, 10.804]], "positions_angstrom": {"N1": [7.07, 7.89, 7.65], "N2": [8.35, 8.56, 3.06], "N3": [9.15, 5.31, 3.82], "N4": [4.66, 2.95, 1.29], "N5": [0.16, 7.31, 9.92], "N6": [0.18, 7.77, 3.77], "N7": [9.4, 1.36, 2.13], "N8": [4.72, 7.59, 9.45], "N9": [7.15, 4.11, 5.3], "N10": [1.96, 6.48, 0.44], "N11": [10.13, 6.5, 1.86], "N12": [2.48, 6.41, 8.42], "N13": [0.32, 10.53, 9.38], "N14": [7.04, 9.57, 5.29], "N15": [10.69, 0.41, 7.08], "N16": [4.58, 2.88, 9.33], "N17": [0.65, 8.8, 1.21], "N18": [1.11, 5.06, 3.79], "N19": [4.57, 0.67, 7.57], "N20": [6.7, 1.43, 5.86], "N21": [6.26, 9.37, 9.93], "N22": [10.74, 10.15, 3.73], "N23": [9.74, 8.45, 8.15], "N24": [2.72, 9.41, 2.91], "N25": [6.81, 4.29, 10.28], "N26": [9.08, 0.67, 4.9], "N27": [0.22, 2.04, 4.36], "N28": [8.83, 8.58, 10.92], "N29": [4.14, 2.86, 6.56], "N30": [2.09, 1.67, 8.58], "N31": [4.63, 4.91, 4.65], "N32": [6.81, 4.12, 2.55], "N33": [9.22, 5.74, 6.67], "N34": [9.28, 2.9, 6.58], "N35": [4.42, 7.42, 1.33], "N36": [1.86, 0.17, 0.3], "N37": [9.03, 4.03, 0.93], "N38": [4.16, 11.0, 5.42], "N39": [3.83, 0.69, 2.48], "N40": [4.1, 5.25, 10.42], "N41": [7.07, 0.14, 3.15], "N42": [5.15, 9.08, 3.41], "N43": [2.75, 3.19, 3.56], "N44": [4.99, 5.14, 7.8], "O45": [4.12, 9.87, 0.55], "O46": [9.26, 8.27, 5.68], "O47": [2.71, 5.19, 6.16], "O48": [7.08, 1.91, 0.96], "O49": [8.5, 10.62, 9.13], "O50": [2.2, 10.32, 7.25], "O51": [0.53, 4.55, 7.42], "O52": [0.39, 3.21, 2.02], "O53": [0.66, 7.03, 6.59], "O54": [3.16, 6.91, 3.8], "O55": [2.4, 3.08, 10.89], "O56": [7.64, 10.5, 0.95], "O57": [7.62, 6.35, 1.67], "O58": [9.33, 3.99, 8.99], "O59": [6.92, 3.19, 7.84], "O60": [5.27, 2.46, 3.88], "O61": [7.24, 6.82, 5.12], "O62": [8.61, 6.26, 9.69], "O63": [4.64, 9.01, 7.33], "O64": [10.91, 2.27, 10.65], "O65": [2.31, 8.95, 9.78], "O66": [3.49, 5.1, 2.18], "Si67": [10.14, 1.57, 5.9], "Si68": [4.92, 8.69, 10.79], "Si69": [10.18, 0.81, 3.57], "Si70": [3.12, 10.66, 1.51], "Si71": [9.83, 4.28, 7.47], "Si72": [10.1, 2.67, 1.21], "Si73": [4.06, 10.4, 3.85], "Si74": [8.49, 4.71, 10.17], "Si75": [4.24, 4.56, 6.29], "Si76": [7.34, 8.14, 6.09], "Si77": [5.95, 3.99, 4.05], "Si78": [0.45, 7.12, 0.78], "Si79": [3.76, 2.05, 8.1], "Si80": [3.02, 5.13, 3.75], "Si81": [7.46, 0.29, 4.84], "Si82": [9.49, 7.61, 9.65], "Si83": [1.08, 3.31, 3.5], "Si84": [1.27, 9.93, 10.63], "Si85": [4.96, 1.43, 6.0], "Si86": [6.85, 9.4, 3.58], "Si87": [3.91, 3.59, 10.72], "Si88": [3.82, 10.33, 7.02], "Si89": [7.53, 2.85, 6.39], "Si90": [4.01, 2.37, 2.79], "Si91": [1.83, 7.37, 9.63], "Si92": [4.12, 6.09, 8.93], "Si93": [8.19, 5.49, 5.26], "Si94": [9.91, 10.19, 8.44], "Si95": [7.82, 0.76, 1.75], "Si96": [9.74, 8.76, 4.12], "Si97": [0.96, 9.08, 2.88], "Si98": [5.79, 8.5, 8.45], "Si99": [8.3, 4.97, 2.28], "Si100": [8.69, 7.56, 1.66], "Si101": [5.88, 3.93, 8.82], "Si102": [3.5, 6.02, 0.91], "Si103": [1.57, 5.78, 7.13], "Si104": [6.31, 3.32, 1.07], "Si105": [1.55, 1.88, 10.25], "Si106": [3.93, 7.98, 2.88], "Si107": [10.0, 7.32, 6.88], "Si108": [7.79, 9.88, 10.4], "Si109": [1.26, 0.34, 7.84], "Si110": [10.73, 6.05, 3.49], "K111": [1.72, 1.14, 3.1]}}, "gap_in_hse06_ev": 4.78, "gap_in_r2scan_ev": 3.81, "levels": [{"charges": "+1/0", "above_valence_edge_in_hse06_ev": 3.8, "below_conduction_edge_in_hse06_ev": 0.98, "above_valence_edge_in_r2scan_ev": 3.08, "notes_on_hse06": ["Here a carrier lies mainly on the film's atoms beyond the defect's first neighbours at charge 0, in a trap that the film has anyway or that the defect made."]}], "states_in_hse06": [{"charge": "+1", "unpaired_electrons": 0, "lowest_of_the_charges_tried_at_fermi_levels": "below 3.80 eV", "formation_energy_in_r2scan_ev": -2.63, "correction_included_in_hse06_ev": 0.42, "bonds_of_the_added_K": "O at 2.59, N at 2.60, N at 2.60, N at 2.70, N at 2.75, N at 2.91, N at 2.92 Å", "unpaired_electrons_tried_in_either_method": [0], "starts": {"HSE06": 1, "r²SCAN": 7}, "largest_force_ev_per_angstrom": 0.04, "relaxed_positions_of_atoms_that_moved_over_0.15_angstrom": {"N17": [0.45, 8.79, 1.1], "N24": [2.61, 9.32, 2.68], "N38": [4.49, 11.04, 5.4], "N39": [4.04, 0.62, 2.4], "N41": [6.86, 0.11, 3.23], "N43": [2.63, 2.82, 3.47], "O50": [2.32, 10.42, 7.15], "O54": [3.21, 7.05, 3.89], "Si73": [4.96, 10.76, 3.76], "Si80": [3.02, 5.39, 3.84], "Si86": [6.93, 9.23, 3.61], "Si88": [3.98, 10.36, 6.99], "Si97": [0.92, 9.04, 2.72], "K111": [2.04, 0.33, 4.5]}}, {"charge": "0", "unpaired_electrons": 1, "carriers": "some trapped elsewhere in the film", "lowest_of_the_charges_tried_at_fermi_levels": "above 3.80 eV", "formation_energy_in_r2scan_ev": 0.45, "bonds_of_the_added_K": "O at 2.57, N at 2.59, N at 2.59, N at 2.66, N at 2.81, N at 2.94, N at 3.00 Å", "atoms_with_most_spin": [{"atom": "Si86", "spin": 0.52, "from_the_added_atom_angstrom": 5.5, "bonds": "N at 1.81, N at 1.82, N at 1.82, N at 1.98 Å"}, {"atom": "N42", "spin": 0.13, "from_the_added_atom_angstrom": 3.9, "bonds": "Si at 1.69, Si at 1.69, Si at 1.81 Å"}, {"atom": "N2", "spin": 0.12, "from_the_added_atom_angstrom": 5.4, "bonds": "Si at 1.70, Si at 1.73, Si at 1.82 Å"}], "other_minima": [{"uncorrected_energy_over_this_in_hse06_ev": 0.23, "unpaired_electrons": 1}, {"uncorrected_energy_over_this_in_hse06_ev": 0.48, "unpaired_electrons": 1}], "unpaired_electrons_tried_in_either_method": [1], "starts": {"HSE06": 3, "r²SCAN": 15}, "largest_force_ev_per_angstrom": 0.034, "relaxed_positions_of_atoms_that_moved_over_0.15_angstrom": {"N2": [8.53, 8.58, 3.05], "N14": [7.08, 9.47, 5.17], "N17": [0.41, 8.79, 1.08], "N24": [2.55, 9.31, 2.65], "N38": [4.46, 11.1, 5.45], "N41": [6.78, 0.11, 3.17], "N42": [5.01, 9.1, 3.54], "N43": [2.68, 3.05, 3.55], "O50": [2.32, 10.44, 7.18], "Si73": [4.9, 10.76, 3.81], "Si85": [5.09, 1.48, 6.14], "Si86": [6.82, 9.11, 3.4], "Si88": [3.97, 10.38, 7.02], "Si97": [0.88, 9.04, 2.7], "Si106": [3.8, 8.1, 2.92], "K111": [2.02, 0.3, 4.53]}}]}